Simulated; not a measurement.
{"formula": "V7Mo3Cr2", "space_group": "I4/mmm", "property": "Bader charges", "method": {"name": "r²SCAN, with Bader's analysis of the density", "program": "our DFT code", "known_error": "In our tests on over 100 crystals, our DFT code's and VASP's mean charges of an element differed by 0.01 e in the median, and by about 0.3 e at most, in perchlorates, where our DFT code's match a calculation with all the electrons."}, "notes": ["Sites are numbered by element in the order of the structure's list, and are given only where an element's atoms differ by 0.05 e or more.", "A Bader charge is not an oxidation state: in a salt it's usually smaller, and in an alloy it also counts how the atoms share the space.", "Our own script averages the atoms' charges, and gives any maximum of the density on a bond between two like atoms of a non-metal or metalloid to those atoms.", "Electrons between the atoms, as in an electride, count as an atom's unless the density has a maximum there.", "The remaining notes are on the crystal's structure and ground state.", "r²SCAN puts the magnetic metals Cr, Fe and Co too low in energy beside many of their compounds, so one that has been made can seem unstable, most of all where that element is among its competing phases.", "r²SCAN can give a metal moments that are too large, or that the real one lacks, and can choose the wrong order."], "structure": {"cell": {"a": 4.25, "c": 18.115}, "sites": [["V", "2a", 0, 0, 0], ["V", "4d", 0, 0.5, 0.25], ["V", "8g", 0, 0.5, 0.0852], ["Mo", "2b", 0, 0, 0.5], ["Mo", "4e", 0, 0, 0.3316], ["Cr", "4e", 0, 0, 0.1649]], "relaxed_in": "r²SCAN", "starting_structure": "a calculated one from the Alexandria database"}, "values": {"mean_charges_e": {"V": 0.47, "Mo": -0.91, "Cr": -0.29}, "charges_of_unlike_sites_e": {"V1": 0.3, "V2": 0.57, "V3": 0.47, "Mo1": -1.01, "Mo2": -0.86}, "mean_basin_volumes_Å3": {"V": 11.5, "Mo": 18.5, "Cr": 13.8}}, "ground_state": {"method": "r²SCAN", "program": "our DFT code", "energy_above_hull_meV_per_atom": 45, "magnetic_order": "ferrimagnetic"}, "run_times": {"this_property": ["Our DFT code, r²SCAN single point with Bader charges (12 atoms, 512 k-points, spin-polarised): 44 s on 16 vCPUs (AMD EPYC)."]}}